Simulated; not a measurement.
{"formula": "Sn2GeTe3", "space_group": "Immm", "property": "relaxed structure and formation energy", "method": {"name": "r²SCAN+rVV10", "program": "our DFT code"}, "notes": ["A learned potential took the relaxation's first steps, and DFT finished it. No distortion of lower symmetry was looked for, except any that an order of spins or orbitals brings, so the crystal may be unstable against one.", "The values with spin–orbit coupling rest on a further run, with no atom moved. All the others leave it out. In our tests on six compounds, our DFT code and VASP differed by 0.01 eV per atom on average in the coupling's effect on the formation energy.", "The hull is built from a list of measured and predicted phases of these elements, in the same method. Most of those were relaxed by a learned potential and then loosely by DFT, which in a few left the potential's cell as it was.", "A label such as Te1 counts that element's sites, in the structure's order.", "The formation energy is relative to grey Sn, diamond Ge and trigonal Te."], "caution": "Some of these results are doubtful; see the notes after them.", "structure": {"cell": {"a": 4.378, "b": 6.218, "c": 13.176}, "sites": [["Sn", "4i", 0, 0, 0.3311], ["Ge", "2a", 0, 0, 0], ["Te", "2d", 0.5, 0, 0.5], ["Te", "4j", 0.5, 0, 0.1566]], "relaxed_in": "r²SCAN+rVV10", "before_relaxation": {"source": "a calculated one from the Alexandria database", "space_group": "Immm", "cell": {"a": 4.421, "b": 6.285, "c": 13.333}, "sites": [["Sn", "4i", 0, 0, 0.3311], ["Ge", "2a", 0, 0, 0], ["Te", "2d", 0.5, 0, 0.5], ["Te", "4j", 0.5, 0, 0.1556]]}}, "values": {"formation_energy_eV_per_atom": -0.183, "energy_above_hull_meV_per_atom": 29, "cohesive_energy_eV_per_atom": 3.27, "band_gap_eV": 0.0, "states_at_fermi_level_per_eV_per_atom": 0.005, "unenhanced_sommerfeld_coefficient_mJ_per_K2_per_mol_of_atoms": 0.012, "density_g_per_cm3": 6.42, "volume_Å3_per_atom": 29.89, "magnetic_order": "none", "formation_energy_with_spin_orbit_eV_per_atom": -0.172, "band_gap_with_spin_orbit_eV": 0.0, "states_at_fermi_level_with_spin_orbit_per_eV_per_atom": 0.005, "dimensions_of_bonding": 3, "is_polar": false, "nearest_neighbours_Å": {"Ge–Te": 3.01, "Sn–Te": 3.11}, "neighbours": {"Sn": "6 Te (2 at 3.11, 2 at 3.12 and 2 at 3.18 Å) [SnTe₆ octahedron]", "Ge": "6 Te (4 at 3.01 and 2 at 3.11 Å) [GeTe₆ octahedron, angles 87 to 93°]", "Te1": "2 Ge at 3.11 Å and 4 Sn at 3.12 Å", "Te2": "2 Ge at 3.01 Å and 4 Sn (2 at 3.11 and 2 at 3.18 Å)"}, "lowest_mixture_of_other_formulas": [{"formula": "SnTe", "space_group": "Fm-3m", "share_of_atoms": 0.667, "formation_energy_eV_per_atom": -0.283, "structure_is_from": "the Materials Project"}, {"formula": "GeTe", "space_group": "R-3m", "share_of_atoms": 0.333, "formation_energy_eV_per_atom": -0.069, "structure_is_from": "Alexandria"}], "energy_above_that_mixture_meV_per_atom": 29}, "notes_on_the_results": {"notes": ["The states at the Fermi level are averaged over about 0.1 eV. The mesh of k-points doesn't resolve so few, so they and the Sommerfeld coefficient are only rough.", "Through its 6 Te, Sn shares edges with 7 Sn and 5 Ge, and corners with 4 Sn (Sn–Te–Sn 174 to 180°) and 2 Ge. Through its 6 Te, Ge shares edges with 10 Sn and 2 Ge, and corners with 4 Sn and 2 Ge (Ge–Te–Ge 180°).", "Another structure of this formula, one from the Materials Project in space group P-3m1, lies 8 meV per atom below the crystal. That structure has a formation energy of −0.191 eV per atom and 29.9 Å³ per atom, and is listed with 6 atoms in its primitive cell. On its own mesh of k-points, that structure's gap is 0.4 eV in r²SCAN+rVV10 (a full calculation, which looks between those k-points, may find it up to 1 eV narrower, or closed).", "No moments survive from a start with parallel spins.", "Any gap is under 0.05 eV, as the valence and conduction bands touch or nearly do. They are at most 0.01 eV apart.", "With spin–orbit coupling any gap is at most 0.05 eV.", "Its bands, in r²SCAN+rVV10, touch or overlap only slightly, and that functional can close a real gap."], "on_the_method": {"known_error": "On compounds with a large volume per atom in our tests, it missed measured formation enthalpies by 0.06 eV per atom and volumes by 1.7% on average. Its competing phases and elements may have used any of our builds. Put on one zero, their energies agreed within 0.13 meV per atom in nine of ten, but about one magnetic run in fifty ended in another state."}}, "run_times": {"relaxation_and_ground_state": ["The learned potential PET-MAD, first guess at the structure, which DFT may not use (6 atoms): 13 s on 4 vCPUs (AMD EPYC).", "Our DFT code, r²SCAN+rVV10 single point, 5 runs (6 atoms): from 6 s (64 k-points, light settings) to 16 s (480 k-points) on 4 vCPUs (AMD EPYC), summing to 48 s.", "Our DFT code, r²SCAN+rVV10 relaxation (6 atoms, 120 k-points, 5 steps): 16 s on 4 vCPUs (AMD EPYC).", "Our DFT code, r²SCAN+rVV10 single point with band energies, 2 runs (6 atoms, 135 k-points): 7 s (bands at 10 k-points) and 17 s (bands at 111 k-points) on 4 vCPUs (AMD EPYC).", "Our DFT code, r²SCAN+rVV10 single point with band energies (6 atoms, 135 k-points, bands at 646 k-points): 15 s on 16 vCPUs (AMD EPYC).", "Our DFT code, r²SCAN+rVV10 single point with density of states (6 atoms, 135 k-points, 1,080-point k-mesh for the density of states): 8 s on 16 vCPUs (AMD EPYC).", "Our DFT code, r²SCAN+rVV10+SOC single point with density of states (6 atoms, 135 k-points, 1,080-point k-mesh for the density of states): 19 s on 16 vCPUs (AMD EPYC).", "Our DFT code, r²SCAN+rVV10+SOC single point with band energies (6 atoms, 135 k-points, bands at 8 k-points): 8 s on 16 vCPUs (AMD EPYC).", "Together these used 20 vCPU-minutes."]}}